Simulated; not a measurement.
{"material": "In₀.₃₁₂₅Al₀.₆₈₇₅N/Al₀.₁₂₅Ga₀.₈₇₅N on GaN(0001)", "family": "junctions of wurtzite nitrides and oxides", "design": {"substrate": "GaN", "face": "0001", "first": "In0.3125Al0.6875N", "second": "Al0.125Ga0.875N"}, "junction": "In₀.₃₁₂₅Al₀.₆₈₇₅N/Al₀.₁₂₅Ga₀.₈₇₅N on GaN(0001)", "substrate": "GaN", "face": "0001", "method": "VASP 6.6.1, with our DFT code for larger cells. Each layer is strained to the substrate's lattice and relaxed in r²SCAN+rVV10. Its band edges are HSE06's, plus the shift that spin–orbit coupling gives the valence edge in r²SCAN. A superlattice of the two, relaxed in r²SCAN, lines them up. An alloy's conduction edge is the centre of its lowest unfolded valley. For the first layer, our DFT code then relaxed the small cell and several random ones of 256 atoms in r²SCAN+rVV10, under the same strain, and calculated their levels in HSE06. The random cells' mean edges take the place of the small cell's. They are lined up with that cell by the mean potential at their atoms. The two programs' energies are matched at the small cell's highest filled and lowest empty levels, and our DFT code's unfolded weights are scaled to match VASP's in the small cell. The superlattice, the spin–orbit shift and the structures that are shown are the small cell's.", "check_against_measurements": {"summary": "Against ten measured wurtzite junctions, all with GaN or ZnO as one side, changes in the barrier for holes were worse than predicting none. That comes from ScAlN on GaN, which missed a second-hand value (Jin et al., 2020, as quoted by Lonergan et al., 2026) by 0.79 eV. Our DFT code gives the same barrier within 0.01, and the cause is unchecked. Scandium was left out of these rules after that was seen. The other nine missed by 0.07 on average, where their measured barriers average only 0.11 and none is over 0.25, so they miss the bar too. Of four barriers for electrons, two came out at about half the measured value, and one at over twice it. Larger barriers are unchecked, and the gaps weren't scored.", "properties": {"barrier for electrons": {"bar": "missed, with only four measured junctions against the six needed, which were 0.18 eV off on barriers that average 0.33", "least_change_taken_as_resolved": "0.35 eV"}, "barrier for holes": {"bar": "missed, with an error in a change of 0.25 eV, or 0.09 without one junction with scandium, where predicting no change has 0.17 and the bar is half of that", "least_change_taken_as_resolved": "0.35 eV"}}, "failed": {"barrier for holes, counting one junction with scandium, which was then left out of the family": "an error in a change of 0.25 eV, against a bar of 0.09 and 0.17 for predicting no change"}}, "limits": "The atoms are at rest and the interfaces abrupt. Each layer is taken as coherent and uniform, whether or not it could be grown so. This method's gaps are mostly too small, by up to about 0.3 eV in cubic III–V compounds, 0.5 in cubic II–VI ones and 0.9 in ZnO, so it can close a narrow gap that is really open. On this polar face the layers' polarisation gives them fields. The barriers are the steps at the interfaces, without those. In the first layer, the small cell lines indium up in a chain, which tends to lift and split its top valence levels. That is why the edges are from larger cells. The splitting and the structures that are shown, the superlattice's too, have the chain, and aren't the random alloy's. The random cells' standard errors are only from the scatter between them, and their edges aren't known to have converged with their size. In the first layer, the highest level of some random cells is a tail state with little of Γ's weight, and their band itself lies lower. The alloy of the second layer has only its small cell. An alloy's small cell can split its top valence bands without any strain, which lifts its valence edge. The small cell also mixes the valleys, so the conduction edge can lie 0.3 eV or more above the cell's lowest level, and is then uncertain by about 0.1. The line-up is the mean over two cuts of the alloy's cell, of which the first is shown. The check against measurements was made without the larger cells, so it doesn't test that step.", "definition": "A barrier is the step in energy that a carrier meets in passing from the first layer into the second, as the mean of the superlattice's two interfaces. For electrons it is the second layer's conduction edge less the first's, and for holes the first layer's valence edge less the second's.", "barriers_eV": {"HSE06": {"electrons": 0.353, "holes": -0.088}, "HSE06 with spin–orbit coupling": {"electrons": 0.353, "holes": -0.091}}, "alignment_as_calculated": "of type II, with electrons in the first layer and holes in the second, whose edges lie 3.11 eV apart, though its smaller barrier is near enough to zero for the method's error to change the type", "fields_along_0001_in_the_superlattices_layers_MV_per_cm": [-1.0, 1.4], "first_layer": {"material": "In0.3125Al0.6875N", "cell": "one special quasirandom structure of 32 atoms, and 12 random cells of 256 for its edges", "unstrained_a_by_Vegards_law_A": 3.24, "mean_strain_in_plane_percent": -1.79, "strain_along_growth_axis_percent": 1.56, "mean_tensile_stress_in_plane_GPa": -6.6, "mean_bond_lengths_A": {"Al–N": 1.904, "In–N": 2.098}, "band_gap_eV": {"HSE06": 3.202, "HSE06 with spin–orbit coupling": 3.204}, "standard_errors_of_the_random_cells_mean_eV": {"valence_edge": 0.03, "conduction_edge": 0.014, "gap": 0.041}, "small_cells_HSE06_valleys_above_its_own_conduction_edge_eV": {"Γ": [0.0], "U": [1.99, 1.97, 1.98], "K": [2.48], "M": [2.93, 2.83, 2.87]}, "small_cells_r2SCAN_splitting_of_top_two_valence_bands_by_strain_and_its_low_symmetry_eV": 0.048, "small_cells_own_highest_level_above_the_valence_edge_eV": 0.285, "structure_before_relaxing": {"cell_A": [[6.364, 0.0, 0.0], [-3.182, 5.511, 0.0], [0.0, 0.0, 10.517]], "symbols": ["In", "N", "Al", "N", "In", "N", "Al", "N", "In", "N", "Al", "N", "Al", "N", "Al", "N", "Al", "N", "In", "N", "Al", "N", "Al", "N", "In", "N", "Al", "N", "Al", "N", "Al", "N"], "positions_A": [[0.0, 1.837, 1.315], [0.0, 1.837, 3.287], [1.591, 0.919, 3.944], [1.591, 0.919, 0.657], [0.0, 1.837, 6.573], [0.0, 1.837, 8.545], [1.591, 0.919, 9.203], [1.591, 0.919, 5.916], [-1.591, 4.593, 1.315], [-1.591, 4.593, 3.287], [0.0, 3.674, 3.944], [0.0, 3.674, 0.657], [-1.591, 4.593, 6.573], [-1.591, 4.593, 8.545], [0.0, 3.674, 9.203], [0.0, 3.674, 5.916], [3.182, 1.837, 1.315], [3.182, 1.837, 3.287], [4.773, 0.919, 3.944], [4.773, 0.919, 0.657], [3.182, 1.837, 6.573], [3.182, 1.837, 8.545], [4.773, 0.919, 9.203], [4.773, 0.919, 5.916], [1.591, 4.593, 1.315], [1.591, 4.593, 3.287], [3.182, 3.674, 3.944], [3.182, 3.674, 0.657], [1.591, 4.593, 6.573], [1.591, 4.593, 8.545], [3.182, 3.674, 9.203], [3.182, 3.674, 5.916]]}, "structure_after_relaxing": {"cell_A": [[6.364, 0.0, 0.0], [-3.182, 5.511, 0.0], [0.0, 0.0, 10.566]], "symbols": ["In", "N", "Al", "N", "In", "N", "Al", "N", "In", "N", "Al", "N", "Al", "N", "Al", "N", "Al", "N", "In", "N", "Al", "N", "Al", "N", "In", "N", "Al", "N", "Al", "N", "Al", "N"], "positions_A": [[0.009, 1.85, 1.301], [0.125, 1.922, 3.47], [1.629, 0.939, 4.003], [1.72, 0.966, 0.509], [0.05, 1.833, 6.659], [-0.001, 1.821, 8.774], [1.614, 0.907, 9.206], [1.754, 0.856, 5.891], [-1.614, 4.586, 1.371], [-1.599, 4.587, 3.526], [0.012, 3.693, 4.078], [-0.025, 3.708, 0.419], [-1.575, 4.604, 6.581], [-1.602, 4.602, 8.51], [-0.013, 3.692, 9.158], [0.016, 3.816, 5.956], [3.161, 1.853, 1.224], [3.048, 1.931, 3.179], [4.719, 0.939, 4.03], [4.633, 0.986, 0.528], [3.177, 1.831, 6.654], [3.162, 1.834, 8.541], [4.733, 0.914, 9.197], [4.655, 0.846, 6.135], [1.605, 4.571, 1.31], [1.595, 4.445, 3.44], [3.168, 3.646, 4.045], [3.195, 3.531, 0.451], [1.594, 4.579, 6.652], [1.594, 4.582, 8.562], [3.185, 3.658, 9.139], [3.186, 3.655, 5.988]]}}, "second_layer": {"material": "Al0.125Ga0.875N", "cell": "one special quasirandom structure of 32 atoms", "unstrained_a_by_Vegards_law_A": 3.172, "mean_strain_in_plane_percent": 0.32, "strain_along_growth_axis_percent": -0.09, "mean_tensile_stress_in_plane_GPa": 1.6, "mean_bond_lengths_A": {"Al–N": 1.899, "Ga–N": 1.949}, "band_gap_eV": {"HSE06": 3.467, "HSE06 with spin–orbit coupling": 3.466}, "HSE06_valleys_above_conduction_edge_eV": {"Γ": [0.0], "U": [2.03, 2.03, 2.03], "K": [2.87], "M": [2.89, 2.9, 2.89]}, "r2SCAN_splitting_of_top_two_valence_bands_by_strain_and_the_cells_low_symmetry_eV": 0.006, "structure_before_relaxing": {"cell_A": [[6.364, 0.0, 0.0], [-3.182, 5.511, 0.0], [0.0, 0.0, 10.291]], "symbols": ["Al", "N", "Ga", "N", "Ga", "N", "Ga", "N", "Ga", "N", "Al", "N", "Ga", "N", "Ga", "N", "Ga", "N", "Ga", "N", "Ga", "N", "Ga", "N", "Ga", "N", "Ga", "N", "Ga", "N", "Ga", "N"], "positions_A": [[0.0, 1.837, 1.286], [0.0, 1.837, 3.216], [1.591, 0.919, 3.859], [1.591, 0.919, 0.643], [0.0, 1.837, 6.432], [0.0, 1.837, 8.361], [1.591, 0.919, 9.004], [1.591, 0.919, 5.788], [-1.591, 4.593, 1.286], [-1.591, 4.593, 3.216], [0.0, 3.674, 3.859], [0.0, 3.674, 0.643], [-1.591, 4.593, 6.432], [-1.591, 4.593, 8.361], [0.0, 3.674, 9.004], [0.0, 3.674, 5.788], [3.182, 1.837, 1.286], [3.182, 1.837, 3.216], [4.773, 0.919, 3.859], [4.773, 0.919, 0.643], [3.182, 1.837, 6.432], [3.182, 1.837, 8.361], [4.773, 0.919, 9.004], [4.773, 0.919, 5.788], [1.591, 4.593, 1.286], [1.591, 4.593, 3.216], [3.182, 3.674, 3.859], [3.182, 3.674, 0.643], [1.591, 4.593, 6.432], [1.591, 4.593, 8.361], [3.182, 3.674, 9.004], [3.182, 3.674, 5.788]]}, "structure_after_relaxing": {"cell_A": [[6.364, 0.0, 0.0], [-3.182, 5.511, 0.0], [0.0, 0.0, 10.3]], "symbols": ["Al", "N", "Ga", "N", "Ga", "N", "Ga", "N", "Ga", "N", "Al", "N", "Ga", "N", "Ga", "N", "Ga", "N", "Ga", "N", "Ga", "N", "Ga", "N", "Ga", "N", "Ga", "N", "Ga", "N", "Ga", "N"], "positions_A": [[0.0, 1.84, 1.289], [-0.0, 1.879, 3.19], [1.584, 0.922, 3.846], [1.553, 0.937, 0.676], [0.0, 1.844, 6.422], [-0.0, 1.839, 8.37], [1.587, 0.919, 9.016], [1.589, 0.919, 5.796], [-1.587, 4.592, 1.289], [-1.556, 4.574, 3.244], [-0.0, 3.668, 3.84], [0.0, 3.633, 0.67], [-1.582, 4.589, 6.421], [-1.586, 4.593, 8.376], [-0.0, 3.671, 9.018], [-0.0, 3.671, 5.739], [3.182, 1.836, 1.28], [3.182, 1.838, 3.225], [4.78, 0.922, 3.846], [4.811, 0.937, 0.676], [3.182, 1.835, 6.431], [3.182, 1.834, 8.385], [4.777, 0.919, 9.016], [4.775, 0.919, 5.796], [1.587, 4.592, 1.289], [1.556, 4.574, 3.244], [3.182, 3.676, 3.855], [3.182, 3.677, 0.654], [1.582, 4.589, 6.421], [1.586, 4.593, 8.376], [3.182, 3.676, 9.005], [3.182, 3.674, 5.805]]}}, "superlattice_before_relaxing": {"cell_A": [[6.364, 0.0, 0.0], [-3.182, 5.511, 0.0], [0.0, 0.0, 31.299]], "symbols": ["In", "N", "Al", "N", "In", "N", "Al", "N", "In", "N", "Al", "N", "Al", "N", "Al", "N", "Al", "N", "In", "N", "Al", "N", "Al", "N", "In", "N", "Al", "N", "Al", "N", "Al", "N", "In", "N", "Al", "N", "In", "N", "Al", "N", "Al", "N", "In", "N", "In", "N", "Al", "N", "Al", "N", "Ga", "N", "Ga", "N", "Ga", "N", "Ga", "N", "Al", "N", "Ga", "N", "Ga", "N", "Ga", "N", "Ga", "N", "Ga", "N", "Ga", "N", "Ga", "N", "Ga", "N", "Ga", "N", "Ga", "N", "Al", "N", "Ga", "N", "Ga", "N", "Al", "N", "Ga", "N", "Ga", "N", "Ga", "N", "Ga", "N"], "positions_A": [[0.009, 1.85, 1.301], [0.125, 1.922, 3.47], [1.629, 0.939, 4.003], [1.72, 0.966, 0.509], [0.05, 1.833, 6.659], [-0.001, 1.821, 8.774], [1.614, 0.907, 9.206], [1.754, 0.856, 5.891], [-1.614, 4.586, 1.371], [-1.599, 4.587, 3.526], [0.012, 3.693, 4.078], [-0.025, 3.708, 0.419], [-1.575, 4.604, 6.581], [-1.602, 4.602, 8.51], [-0.013, 3.692, 9.158], [0.016, 3.816, 5.956], [3.161, 1.853, 1.224], [3.048, 1.931, 3.179], [4.719, 0.939, 4.03], [4.633, 0.986, 0.528], [3.177, 1.831, 6.654], [3.162, 1.834, 8.541], [4.733, 0.914, 9.197], [4.655, 0.846, 6.135], [1.605, 4.571, 1.31], [1.595, 4.445, 3.44], [3.168, 3.646, 4.045], [3.195, 3.531, 0.451], [1.594, 4.579, 6.652], [1.594, 4.582, 8.562], [3.185, 3.658, 9.139], [3.186, 3.655, 5.988], [0.009, 1.85, 11.867], [0.125, 1.922, 14.036], [1.629, 0.939, 14.569], [1.72, 0.966, 11.075], [-1.614, 4.586, 11.937], [-1.599, 4.587, 14.092], [0.012, 3.693, 14.644], [-0.025, 3.708, 10.985], [3.161, 1.853, 11.79], [3.048, 1.931, 13.745], [4.719, 0.939, 14.596], [4.633, 0.986, 11.094], [1.605, 4.571, 11.876], [1.595, 4.445, 14.006], [3.168, 3.646, 14.611], [3.195, 3.531, 11.017], [0.0, 1.84, 17.138], [0.0, 1.879, 19.039], [1.584, 0.922, 19.695], [1.553, 0.937, 16.524], [0.0, 1.844, 22.271], [0.0, 1.839, 24.218], [1.587, 0.919, 24.864], [1.589, 0.919, 21.645], [-1.587, 4.592, 17.138], [-1.556, 4.574, 19.093], [0.0, 3.668, 19.689], [0.0, 3.633, 16.519], [-1.582, 4.589, 22.27], [-1.586, 4.593, 24.225], [0.0, 3.671, 24.866], [0.0, 3.671, 21.587], [3.182, 1.836, 17.128], [3.182, 1.838, 19.074], [4.78, 0.922, 19.695], [4.811, 0.937, 16.524], [3.182, 1.835, 22.279], [3.182, 1.834, 24.234], [4.777, 0.919, 24.864], [4.775, 0.919, 21.645], [1.587, 4.592, 17.138], [1.556, 4.574, 19.093], [3.182, 3.676, 19.704], [3.182, 3.677, 16.503], [1.582, 4.589, 22.27], [1.586, 4.593, 24.225], [3.182, 3.676, 24.854], [3.182, 3.674, 21.654], [0.0, 1.84, 27.438], [0.0, 1.879, 29.339], [1.584, 0.922, 29.995], [1.553, 0.937, 26.824], [-1.587, 4.592, 27.438], [-1.556, 4.574, 29.393], [0.0, 3.668, 29.989], [0.0, 3.633, 26.819], [3.182, 1.836, 27.429], [3.182, 1.838, 29.374], [4.78, 0.922, 29.995], [4.811, 0.937, 26.824], [1.587, 4.592, 27.438], [1.556, 4.574, 29.393], [3.182, 3.676, 30.004], [3.182, 3.677, 26.803]]}, "superlattice_after_relaxing": {"cell_A": [[6.364, 0.0, 0.0], [-3.182, 5.511, 0.0], [0.0, 0.0, 31.299]], "symbols": ["In", "N", "Al", "N", "In", "N", "Al", "N", "In", "N", "Al", "N", "Al", "N", "Al", "N", "Al", "N", "In", "N", "Al", "N", "Al", "N", "In", "N", "Al", "N", "Al", "N", "Al", "N", "In", "N", "Al", "N", "In", "N", "Al", "N", "Al", "N", "In", "N", "In", "N", "Al", "N", "Al", "N", "Ga", "N", "Ga", "N", "Ga", "N", "Ga", "N", "Al", "N", "Ga", "N", "Ga", "N", "Ga", "N", "Ga", "N", "Ga", "N", "Ga", "N", "Ga", "N", "Ga", "N", "Ga", "N", "Ga", "N", "Al", "N", "Ga", "N", "Ga", "N", "Al", "N", "Ga", "N", "Ga", "N", "Ga", "N", "Ga", "N"], "positions_A": [[0.014, 1.852, 1.395], [0.122, 1.916, 3.546], [1.628, 0.927, 4.049], [1.71, 0.978, 0.585], [0.049, 1.83, 6.679], [-0.005, 1.821, 8.789], [1.614, 0.907, 9.209], [1.753, 0.85, 5.929], [-1.589, 4.58, 1.401], [-1.598, 4.579, 3.563], [0.007, 3.691, 4.126], [-0.019, 3.668, 0.432], [-1.579, 4.6, 6.607], [-1.609, 4.602, 8.525], [-0.017, 3.695, 9.158], [0.013, 3.816, 5.996], [3.158, 1.849, 1.298], [3.042, 1.921, 3.237], [4.712, 0.928, 4.07], [4.645, 0.996, 0.627], [3.176, 1.831, 6.675], [3.157, 1.838, 8.554], [4.726, 0.913, 9.199], [4.653, 0.843, 6.17], [1.582, 4.566, 1.353], [1.587, 4.436, 3.483], [3.164, 3.643, 4.078], [3.191, 3.528, 0.573], [1.594, 4.576, 6.676], [1.593, 4.582, 8.578], [3.181, 3.658, 9.154], [3.184, 3.653, 6.014], [0.003, 1.852, 11.818], [0.119, 1.925, 13.961], [1.599, 0.959, 14.551], [1.724, 0.968, 11.068], [-1.612, 4.596, 11.933], [-1.593, 4.602, 14.086], [0.007, 3.669, 14.612], [-0.03, 3.72, 10.977], [3.156, 1.854, 11.788], [3.043, 1.926, 13.742], [4.735, 0.955, 14.575], [4.62, 0.987, 11.087], [1.596, 4.578, 11.869], [1.582, 4.456, 13.998], [3.166, 3.654, 14.558], [3.192, 3.536, 11.03], [0.028, 1.849, 17.157], [0.024, 1.885, 19.045], [1.591, 0.917, 19.701], [1.572, 0.953, 16.465], [0.002, 1.848, 22.252], [0.001, 1.843, 24.192], [1.587, 0.922, 24.836], [1.593, 0.917, 21.638], [-1.587, 4.597, 17.103], [-1.55, 4.576, 19.064], [0.005, 3.672, 19.685], [0.006, 3.63, 16.495], [-1.577, 4.59, 22.264], [-1.583, 4.593, 24.207], [0.003, 3.671, 24.848], [0.0, 3.676, 21.573], [3.171, 1.844, 17.173], [3.179, 1.845, 19.096], [4.792, 0.923, 19.675], [4.815, 0.939, 16.687], [3.189, 1.835, 22.261], [3.184, 1.834, 24.207], [4.78, 0.92, 24.836], [4.781, 0.921, 21.622], [1.598, 4.566, 17.157], [1.567, 4.563, 19.099], [3.194, 3.683, 19.71], [3.186, 3.655, 16.451], [1.585, 4.593, 22.25], [1.585, 4.594, 24.198], [3.181, 3.678, 24.824], [3.189, 3.678, 21.647], [-0.002, 1.834, 27.404], [-0.005, 1.862, 29.298], [1.595, 0.924, 29.95], [1.55, 0.94, 26.783], [-1.595, 4.597, 27.397], [-1.568, 4.579, 29.34], [-0.007, 3.666, 29.9], [0.001, 3.633, 26.797], [3.182, 1.835, 27.377], [3.181, 1.833, 29.305], [4.761, 0.932, 29.972], [4.812, 0.938, 26.783], [1.593, 4.599, 27.408], [1.563, 4.583, 29.357], [3.185, 3.659, 29.95], [3.179, 3.679, 26.763]]}, "run_times": ["r²SCAN+rVV10 relaxation of the 32-atom cell in our DFT code (32 atoms): 37 s on 16 vCPUs (Intel Xeon).", "HSE06 levels of the 32-atom cell in our DFT code (32 atoms): 17 s on 16 vCPUs (AMD EPYC).", "r²SCAN+rVV10 relaxation of a random cell of 256 atoms in our DFT code, 12 runs (256 atoms): 102 to 631 s each on 32 vCPUs (AMD EPYC, Intel Xeon).", "HSE06 levels of a random cell of 256 atoms in our DFT code, 6 runs (256 atoms): 110 to 306 s each on 32 vCPUs (AMD EPYC, Intel Xeon).", "HSE06 levels of a random cell of 256 atoms in our DFT code, 6 runs (256 atoms): 15 to 17 s each on one H100."]}